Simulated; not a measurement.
{"formula": "UH12C8O6", "space_group": "P-1", "property": "infrared spectrum", "method": {"name": "r²SCAN+rVV10, from the harmonic vibrations at Γ and the Born charges, with the response to a field in r²SCAN", "program": "dft", "known_error": "In our tests of r²SCAN on 200 measured infrared and Raman lines of 41 crystals, half of the frequencies were within 1.6% and nine in ten within 7%, soft ones worst, but no intensity was compared with a measurement."}, "notes": ["By symmetry, the optical modes are 39Ag, seen in Raman spectra alone; and 39Au, seen in infrared spectra alone.", "Only a few kinds of bond are examined in naming a mode's motion, so it may also stretch others.", "The lines are at their harmonic, transverse frequencies. Stability away from Γ wasn't calculated. Intensities are areas, averaged over directions and for a mole of the formula as it's written. A relative one has the largest as 100, and is null where symmetry forbids the line. Only the main shares of the kinetic energy are given.", "In our test on UO₂F₂, two programs' U–O stretches differed by 5 to 7%.", "Harmonic stretches of bonds to H lie several per cent above the real ones.", "The values leave out spin–orbit coupling.", "The remaining notes are on the crystal's structure and ground state.", "The gap in r²SCAN+rVV10 is typically 20 to 30% too narrow, by our tests.", "With spin–orbit coupling a gap in r²SCAN+rVV10 is usually too narrow, so it needn't be nearer the real one than the gap without."], "caution": "Some of these results are doubtful; see the notes after them.", "values": {"infrared_active_lines": 39, "strongest_line_cm-1": 1530, "its_intensity_km_per_mol": 1121, "total_intensity_km_per_mol": 6365, "highest_polar_longitudinal_frequency_cm-1": 3095, "lines": [{"frequency_cm-1": 79, "symmetry": "Au", "relative_intensity": 0, "raman_active": false, "kinetic_energy": "C 65%, U 17%"}, {"frequency_cm-1": 95, "symmetry": "Ag", "relative_intensity": null, "raman_active": true, "kinetic_energy": "O 48%, C 42%", "motion": "turns C₈H₁₂O₄ groups"}, {"frequency_cm-1": 97, "symmetry": "Au", "relative_intensity": 2, "raman_active": false, "kinetic_energy": "C 59%, U 25%"}, {"frequency_cm-1": 118, "symmetry": "Ag", "relative_intensity": null, "raman_active": true, "kinetic_energy": "C 43%, O 38%, H 19%"}, {"frequency_cm-1": 132, "symmetry": "Ag", "relative_intensity": null, "raman_active": true, "kinetic_energy": "O 69%, C 23%", "motion": "turns C₈H₁₂O₄ groups"}, {"frequency_cm-1": 148, "symmetry": "Ag", "relative_intensity": null, "raman_active": true, "kinetic_energy": "O 77%, C 20%"}, {"frequency_cm-1": 150, "symmetry": "Au", "relative_intensity": 0, "raman_active": false, "kinetic_energy": "C 52%, O 21%, H 18%", "motion": "bends C₈H₁₂O₄ groups"}, {"frequency_cm-1": 151, "symmetry": "Au", "relative_intensity": 2, "raman_active": false, "kinetic_energy": "O 88%", "motion": "bends C₈H₁₂O₄ groups"}, {"frequency_cm-1": 161, "symmetry": "Ag", "relative_intensity": null, "raman_active": true, "kinetic_energy": "O 96%"}, {"frequency_cm-1": 172, "symmetry": "Au", "relative_intensity": 0, "raman_active": false, "kinetic_energy": "O 34%, C 33%, H 20%"}, {"frequency_cm-1": 186, "symmetry": "Ag", "relative_intensity": null, "raman_active": true, "kinetic_energy": "H 47%, C 44%", "motion": "bends C₈H₁₂O₄ groups"}, {"frequency_cm-1": 191, "symmetry": "Au", "relative_intensity": 16, "raman_active": false, "kinetic_energy": "O 43%, C 38%", "motion": "bends C₈H₁₂O₄ groups"}, {"frequency_cm-1": 198, "symmetry": "Au", "relative_intensity": 5, "raman_active": false, "kinetic_energy": "O 51%, C 27%"}, {"frequency_cm-1": 214, "symmetry": "Au", "relative_intensity": 1, "raman_active": false, "kinetic_energy": "C 45%, H 38%", "motion": "bends C₈H₁₂O₄ groups"}, {"frequency_cm-1": 227, "symmetry": "Ag", "relative_intensity": null, "raman_active": true, "kinetic_energy": "C 47%, H 42%", "motion": "bends C₈H₁₂O₄ groups"}, {"frequency_cm-1": 234, "symmetry": "Au", "relative_intensity": 6, "raman_active": false, "kinetic_energy": "O 90%"}, {"frequency_cm-1": 256, "symmetry": "Ag", "relative_intensity": null, "raman_active": true, "kinetic_energy": "O 81%"}, {"frequency_cm-1": 262, "symmetry": "Au", "relative_intensity": 7, "raman_active": false, "kinetic_energy": "O 76%, U 16%"}, {"frequency_cm-1": 273, "symmetry": "Ag", "relative_intensity": null, "raman_active": true, "kinetic_energy": "C 44%, O 43%", "motion": "bends C₈H₁₂O₄ groups"}, {"frequency_cm-1": 323, "symmetry": "Ag", "relative_intensity": null, "raman_active": true, "kinetic_energy": "O 55%, C 40%", "motion": "bends C₈H₁₂O₄ groups"}, {"frequency_cm-1": 332, "symmetry": "Au", "relative_intensity": 10, "raman_active": false, "kinetic_energy": "O 62%, C 27%", "motion": "bends C₈H₁₂O₄ groups"}, {"frequency_cm-1": 418, "symmetry": "Ag", "relative_intensity": null, "raman_active": true, "kinetic_energy": "C 45%, O 42%", "motion": "bends C₈H₁₂O₄ groups"}, {"frequency_cm-1": 430, "symmetry": "Au", "relative_intensity": 11, "raman_active": false, "kinetic_energy": "C 51%, O 34%", "motion": "bends C₈H₁₂O₄ groups"}, {"frequency_cm-1": 527, "symmetry": "Au", "relative_intensity": 4, "raman_active": false, "kinetic_energy": "O 42%, C 41%, H 17%", "motion": "bends C₈H₁₂O₄ groups"}, {"frequency_cm-1": 560, "symmetry": "Ag", "relative_intensity": null, "raman_active": true, "kinetic_energy": "C 42%, H 30%, O 28%", "motion": "bends C₈H₁₂O₄ groups"}, {"frequency_cm-1": 578, "symmetry": "Au", "relative_intensity": 2, "raman_active": false, "kinetic_energy": "C 43%, H 41%, O 16%", "motion": "bends C₈H₁₂O₄ groups"}, {"frequency_cm-1": 590, "symmetry": "Ag", "relative_intensity": null, "raman_active": true, "kinetic_energy": "C 44%, H 29%, O 27%", "motion": "bends C₈H₁₂O₄ groups"}, {"frequency_cm-1": 725, "symmetry": "Ag", "relative_intensity": null, "raman_active": true, "kinetic_energy": "O 49%, C 43%", "motion": "bends C₈H₁₂O₄ groups"}, {"frequency_cm-1": 727, "symmetry": "Au", "relative_intensity": 25, "raman_active": false, "kinetic_energy": "O 50%, C 41%", "motion": "bends C₈H₁₂O₄ groups"}, {"frequency_cm-1": 742, "symmetry": "Au", "relative_intensity": 5, "raman_active": false, "kinetic_energy": "H 93%", "motion": "bends C₈H₁₂O₄ groups"}, {"frequency_cm-1": 758, "symmetry": "Ag", "relative_intensity": null, "raman_active": true, "kinetic_energy": "H 84%", "motion": "bends C₈H₁₂O₄ groups"}, {"frequency_cm-1": 794, "symmetry": "Au", "relative_intensity": 4, "raman_active": false, "kinetic_energy": "H 66%, C 31%", "motion": "bends C₈H₁₂O₄ groups"}, {"frequency_cm-1": 861, "symmetry": "Ag", "relative_intensity": null, "raman_active": true, "kinetic_energy": "H 61%, C 36%", "motion": "bends C₈H₁₂O₄ groups"}, {"frequency_cm-1": 878, "symmetry": "Ag", "relative_intensity": null, "raman_active": true, "kinetic_energy": "O 98%", "motion": "stretches U–O"}, {"frequency_cm-1": 944, "symmetry": "Au", "relative_intensity": 76, "raman_active": false, "kinetic_energy": "O 87%", "motion": "stretches U–O"}, {"frequency_cm-1": 962, "symmetry": "Ag", "relative_intensity": null, "raman_active": true, "kinetic_energy": "O 51%, C 43%", "motion": "stretches C–C"}, {"frequency_cm-1": 963, "symmetry": "Au", "relative_intensity": 6, "raman_active": false, "kinetic_energy": "O 46%, C 37%, H 18%", "motion": "stretches C–C"}, {"frequency_cm-1": 970, "symmetry": "Au", "relative_intensity": 3, "raman_active": false, "kinetic_energy": "H 59%, C 34%", "motion": "bends C₈H₁₂O₄ groups"}, {"frequency_cm-1": 1030, "symmetry": "Au", "relative_intensity": 2, "raman_active": false, "kinetic_energy": "C 83%, H 16%", "motion": "stretches C–C"}, {"frequency_cm-1": 1039, "symmetry": "Ag", "relative_intensity": null, "raman_active": true, "kinetic_energy": "C 67%, H 28%", "motion": "stretches C–C"}, {"frequency_cm-1": 1074, "symmetry": "Au", "relative_intensity": 2, "raman_active": false, "kinetic_energy": "C 64%, H 35%", "motion": "stretches C–C"}, {"frequency_cm-1": 1075, "symmetry": "Ag", "relative_intensity": null, "raman_active": true, "kinetic_energy": "C 58%, H 42%", "motion": "stretches C–C antisymmetrically"}, {"frequency_cm-1": 1110, "symmetry": "Ag", "relative_intensity": null, "raman_active": true, "kinetic_energy": "C 50%, H 49%", "motion": "bends C₈H₁₂O₄ groups"}, {"frequency_cm-1": 1116, "symmetry": "Ag", "relative_intensity": null, "raman_active": true, "kinetic_energy": "C 83%, H 15%", "motion": "stretches C–C"}, {"frequency_cm-1": 1150, "symmetry": "Au", "relative_intensity": 1, "raman_active": false, "kinetic_energy": "H 76%, C 23%", "motion": "bends C₈H₁₂O₄ groups"}, {"frequency_cm-1": 1208, "symmetry": "Au", "relative_intensity": 8, "raman_active": false, "kinetic_energy": "H 76%, C 21%", "motion": "bends C₈H₁₂O₄ groups"}, {"frequency_cm-1": 1240, "symmetry": "Ag", "relative_intensity": null, "raman_active": true, "kinetic_energy": "H 70%, C 30%", "motion": "bends C₈H₁₂O₄ groups"}, {"frequency_cm-1": 1257, "symmetry": "Ag", "relative_intensity": null, "raman_active": true, "kinetic_energy": "H 68%, C 26%", "motion": "bends C₈H₁₂O₄ groups"}, {"frequency_cm-1": 1292, "symmetry": "Au", "relative_intensity": 2, "raman_active": false, "kinetic_energy": "H 80%, C 20%", "motion": "bends C₈H₁₂O₄ groups"}, {"frequency_cm-1": 1302, "symmetry": "Au", "relative_intensity": 34, "raman_active": false, "kinetic_energy": "H 58%, C 32%", "motion": "bends C₈H₁₂O₄ groups"}, {"frequency_cm-1": 1313, "symmetry": "Ag", "relative_intensity": null, "raman_active": true, "kinetic_energy": "H 94%", "motion": "bends C₈H₁₂O₄ groups"}, {"frequency_cm-1": 1328, "symmetry": "Au", "relative_intensity": 4, "raman_active": false, "kinetic_energy": "H 90%", "motion": "bends C₈H₁₂O₄ groups"}, {"frequency_cm-1": 1334, "symmetry": "Ag", "relative_intensity": null, "raman_active": true, "kinetic_energy": "H 89%", "motion": "bends C₈H₁₂O₄ groups"}, {"frequency_cm-1": 1350, "symmetry": "Ag", "relative_intensity": null, "raman_active": true, "kinetic_energy": "H 56%, C 36%", "motion": "bends C₈H₁₂O₄ groups"}, {"frequency_cm-1": 1372, "symmetry": "Au", "relative_intensity": 19, "raman_active": false, "kinetic_energy": "H 55%, C 41%", "motion": "bends C₈H₁₂O₄ groups"}, {"frequency_cm-1": 1388, "symmetry": "Ag", "relative_intensity": null, "raman_active": true, "kinetic_energy": "H 55%, C 44%", "motion": "bends C₈H₁₂O₄ groups"}, {"frequency_cm-1": 1399, "symmetry": "Ag", "relative_intensity": null, "raman_active": true, "kinetic_energy": "H 84%", "motion": "bends C₈H₁₂O₄ groups"}, {"frequency_cm-1": 1402, "symmetry": "Au", "relative_intensity": 53, "raman_active": false, "kinetic_energy": "H 84%", "motion": "bends C₈H₁₂O₄ groups"}, {"frequency_cm-1": 1440, "symmetry": "Au", "relative_intensity": 99, "raman_active": false, "kinetic_energy": "C 64%, H 23%"}, {"frequency_cm-1": 1461, "symmetry": "Ag", "relative_intensity": null, "raman_active": true, "kinetic_energy": "C 66%, O 19%, H 15%", "motion": "stretches C–O"}, {"frequency_cm-1": 1465, "symmetry": "Au", "relative_intensity": 2, "raman_active": false, "kinetic_energy": "H 92%", "motion": "bends C₈H₁₂O₄ groups"}, {"frequency_cm-1": 1470, "symmetry": "Ag", "relative_intensity": null, "raman_active": true, "kinetic_energy": "H 93%", "motion": "bends C₈H₁₂O₄ groups"}, {"frequency_cm-1": 1484, "symmetry": "Au", "relative_intensity": 14, "raman_active": false, "kinetic_energy": "H 89%", "motion": "bends C₈H₁₂O₄ groups"}, {"frequency_cm-1": 1493, "symmetry": "Ag", "relative_intensity": null, "raman_active": true, "kinetic_energy": "H 92%", "motion": "bends C₈H₁₂O₄ groups"}, {"frequency_cm-1": 1530, "symmetry": "Au", "relative_intensity": 100, "raman_active": false, "kinetic_energy": "C 62%, O 27%", "motion": "stretches C–O"}, {"frequency_cm-1": 1536, "symmetry": "Ag", "relative_intensity": null, "raman_active": true, "kinetic_energy": "C 64%, O 27%", "motion": "stretches C–O"}, {"frequency_cm-1": 2975, "symmetry": "Ag", "relative_intensity": null, "raman_active": true, "kinetic_energy": "H 95%", "motion": "stretches C–H symmetrically"}, {"frequency_cm-1": 2981, "symmetry": "Au", "relative_intensity": 11, "raman_active": false, "kinetic_energy": "H 95%", "motion": "stretches C–H symmetrically"}, {"frequency_cm-1": 3001, "symmetry": "Ag", "relative_intensity": null, "raman_active": true, "kinetic_energy": "H 91%", "motion": "stretches C–H antisymmetrically"}, {"frequency_cm-1": 3021, "symmetry": "Au", "relative_intensity": 8, "raman_active": false, "kinetic_energy": "H 93%", "motion": "stretches C–H"}, {"frequency_cm-1": 3025, "symmetry": "Ag", "relative_intensity": null, "raman_active": true, "kinetic_energy": "H 94%", "motion": "stretches C–H symmetrically"}, {"frequency_cm-1": 3031, "symmetry": "Au", "relative_intensity": 11, "raman_active": false, "kinetic_energy": "H 93%", "motion": "stretches C–H"}, {"frequency_cm-1": 3035, "symmetry": "Ag", "relative_intensity": null, "raman_active": true, "kinetic_energy": "H 94%", "motion": "stretches C–H symmetrically"}, {"frequency_cm-1": 3037, "symmetry": "Au", "relative_intensity": 6, "raman_active": false, "kinetic_energy": "H 94%", "motion": "stretches C–H"}, {"frequency_cm-1": 3063, "symmetry": "Ag", "relative_intensity": null, "raman_active": true, "kinetic_energy": "H 91%", "motion": "stretches C–H antisymmetrically"}, {"frequency_cm-1": 3063, "symmetry": "Au", "relative_intensity": 0, "raman_active": false, "kinetic_energy": "H 91%", "motion": "stretches C–H antisymmetrically"}, {"frequency_cm-1": 3095, "symmetry": "Ag", "relative_intensity": null, "raman_active": true, "kinetic_energy": "H 91%", "motion": "stretches C–H antisymmetrically"}, {"frequency_cm-1": 3095, "symmetry": "Au", "relative_intensity": 5, "raman_active": false, "kinetic_energy": "H 91%", "motion": "stretches C–H antisymmetrically"}]}, "structure": {"cell": {"a": 4.365, "b": 5.372, "c": 10.487, "alpha": 80.05, "beta": 80.95, "gamma": 85.37}, "sites": [["U", "1a", 0, 0, 0], ["H", "2i", 0.1954, 0.7815, 0.6845], ["H", "2i", 0.2144, 0.5681, 0.3398], ["H", "2i", 0.213, 0.1805, 0.5163], ["H", "2i", 0.2975, 0.5913, 0.5626], ["H", "2i", 0.3056, -0.0017, 0.3908], ["H", "2i", 0.3145, 0.3812, 0.2198], ["C", "2i", 0.3932, 0.6966, 0.6264], ["C", "2i", 0.4092, 0.096, 0.456], ["C", "2i", 0.416, 0.4822, 0.2838], ["C", "2i", 0.4157, 0.3063, 0.8027], ["O", "2i", 0.0502, 0.738, 0.9161], ["O", "2i", 0.149, 0.2553, 0.7877], ["O", "2i", 0.4654, 0.8295, 0.1016]], "relaxed_in": "r²SCAN+rVV10", "starting_structure": "a measured one from the Crystallography Open Database"}, "ground_state": {"method": "r²SCAN+rVV10", "program": "dft", "energy_above_hull_meV_per_atom": 107, "magnetic_order": "none"}, "notes_on_the_results": {"notes": ["The second strongest line, at 1440 cm⁻¹, is 99% as strong as the strongest, so a small error could make them change places.", "The Born charges, as means over directions and each element's atoms, are 4.81 for U, 0.00 for H, 0.46 for C and −1.42 for O. A line's dipole needn't follow from the mean Born charges, since their principal values run from −0.27 to 0.27 for H, from −0.64 to 2.55 for C and from −2.89 to −0.37 for O.", "The remaining notes are on the crystal's structure and ground state.", "Its volume ends 6% smaller than in the measured structure from which it began. The calculation leaves out thermal and zero-point expansion."]}, "run_times": {"this_property": ["r²SCAN+rVV10 finite-difference Γ-point phonons with their ground state (27 atoms, 60 k-points): 28 min on 16 vCPUs (AMD EPYC).", "r²SCAN DFPT permittivity and Born charges with their ground state (27 atoms, 60 k-points, 144-point k-mesh for the field's response in a reduced basis, 400-point k-mesh for the sum of the electric susceptibility): 2.1 min on 16 vCPUs (Intel Xeon).", "Together these used 8.0 vCPU-hours."]}}